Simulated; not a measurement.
{"formula": "Ac2ZnTiO6", "space_group": "P4mm", "property": "spin–orbit splittings at the band edges", "method": {"name": "r²SCAN with spin–orbit coupling", "program": "dft", "known_error": "In our tests on 11 semiconductors with no atom heavier than tellurium, r²SCAN's split-off energies were typically 5% under the measured ones (in Carrier and Wei, arXiv:cond-mat/0403409), while its gaps are usually too narrow, and its spin splittings have had only one test against measurement (Sakano et al., arXiv:1205.3005)."}, "notes": ["The bands, and so the gap, were made self-consistent with spin–orbit coupling, with no atom moved.", "Coordinates of k are in the reciprocal axes of the conventional cell.", "The remaining notes are on the crystal's structure and ground state.", "The gap in r²SCAN is typically 20 to 30% too narrow, by our tests."], "caution": "Some of these results are doubtful; see the notes after them.", "values": {"r²SCAN_gap_without_the_coupling_eV": 2.22, "r²SCAN_gap_with_the_coupling_eV": 2.21, "valence_top_at": "R", "conduction_bottom_at": "near k = (0.02, 0, 0)", "valence_spin_splitting_meV": 0, "valence_spin_splitting_coefficient_α_eV_Å": "under 0.05", "conduction_spin_splitting_meV": 1, "conduction_spin_splitting_coefficient_α_eV_Å": "under 0.05"}, "structure": {"cell": {"a": 5.662, "c": 3.987}, "sites": [["Zn", "1a", 0, 0, 0], ["Ac", "2c", 0.5, 0, 0.4889], ["Ti", "1b", 0.5, 0.5, 0.9888], ["O", "1a", 0, 0, 0.5027], ["O", "1b", 0.5, 0.5, 0.5047], ["O", "4d", 0.2611, 0.2611, 0.0086]], "relaxed_in": "r²SCAN", "starting_structure": "a calculated one from the Alexandria database"}, "ground_state": {"method": "r²SCAN", "program": "dft", "energy_above_hull_meV_per_atom": 21, "magnetic_order": "none"}, "notes_on_the_results": {"notes": ["Without the coupling, the conduction edge at X has three levels within 274 meV. With it, the second pair of levels there lies 183 meV higher than the first, and the third 281 meV higher. The closest fit to one threefold level has a split-off energy of 54 meV. That doesn't count as a value, since they may be unrelated f levels of Ac.", "Without the coupling, the valence edge isn't a threefold level that lies clear of the other bands, so it gets no split-off energy.", "Spins at the valence edge: the band's two branches lie within 1 meV of each other. Near R they have no splitting that is linear in k, or one with a coefficient under 0.05 eV Å.", "Spins at the conduction edge: the band's two branches lie within 1 meV of each other. Near Γ they have no splitting that is linear in k, or one with a coefficient under 0.05 eV Å. The fit gives about 0.022, which is too small to be resolved here.", "The remaining notes are on the crystal's structure and ground state.", "The crystal's structure is within 0.1 Å of space group P4/mmm.", "The crystal lies 21 meV per atom above another structure of this formula, one from our own calculations in space group Fm-3m."]}, "run_times": {"this_property": ["r²SCAN+SOC single point with band energies (10 atoms, 72 k-points, with a search for the band edges over many further k-points): 1.9 min on 16 vCPUs (Intel Xeon)."]}}